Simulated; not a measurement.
{"material": "amorphous Dy₀.₉Si₀.₁O₁.₅₅ on SiGe", "family": "amorphous insulators on silicon, germanium and other cubic channels", "design": {"channel": "SiGe", "host": "Dy", "guest": "Si", "share": 0.1, "nitrogen": 0}, "what": "one periodic stack of amorphous Dy₀.₉Si₀.₁O₁.₅₅ and SiGe(001), with two interfaces", "formula": "Dy40Ge44O84Si48", "method": "A stack is periodic, with two abrupt interfaces on SiGe(001), and has no native oxide, interlayer, hydrogen or fixed charge. The insulator has just enough extra anions to take the electrons of the faces' cut bonds. The channel is an unstrained, ordered cell of eight atoms, and not a random alloy. The insulator was melted and quenched between the faces by the learned potential PET-MAD, with every mass set to 25 u, under restraints that keep the channel whole, its back bonds free of anions, the anions apart and the film unpolarised. Then r²SCAN relaxed it for up to about eight steps at one k-point, with the channel's inner planes held, and lined up the two sides by the potentials at their atoms. The insulator's edges are medians over 6 cells of the glass alone, which PET-MAD quenched and r²SCAN relaxed. They are from PBE0 with 1/ε∞ of exact exchange, in one snapshot of PET-MAD's zero-point and 300 K vibrations. The channel's edges are HSE06's at r²SCAN's lattice, with the valence edge raised as spin–orbit coupling raises r²SCAN's. The code is our DFT code, but for the channel's lattice and spin–orbit shift and the glass's ε∞, which are VASP's.", "check_against_measurements": {"summary": "This method failed its check, against internal photoemission from one group on 12 channels and photoemission from seven groups on silicon. Between channels, a change in the insulator's conduction edge over the channel's valence edge was 0.68 eV off (root mean square), where 0.5 was allowed and predicting no change gives 0.70. A change of insulator was 0.69 eV off for electrons, against 0.64, and 0.87 for holes, against 0.92. Without silica, both were about twice as far off as predicting no change. Against internal photoemission, the conduction edges of insulators other than silica lay 0.5 eV too low on silicon, on average, and 0.5 eV too high on germanium. Barriers for holes were 0.7 eV too high on average, and Al₂O₃'s and HfO₂'s on silicon 0.9 to 2.3 eV too high. Nine of the alloy channels weren't compared, SiGe among them. The channel's gap, which the barrier for electrons subtracts, is unchecked, as are the density, the permittivity and the bonds.", "properties": {}}, "known_limit": "Where our DFT code holds a lanthanide's 4f shell in the core, it uses pslibrary's PAW files with an added f projector. That projector was set by agreement with VASP, so a repeat in VASP isn't wholly independent.", "caveats": ["The potential feels no long-range field, and it sets where the ions near the interface end up, and so the interface's dipole. Melting eight pairs again in r²SCAN moved their mean barriers by up to 0.7 eV, and the standard errors leave that out.", "A stack has a gap if r²SCAN gives it over 0.3 eV at its one k-point. The others are averaged in, and the mean is unsound if they are the majority.", "The learned potential treated Dy as Y. DFT has Dy with its 4f shell in the core, so the edges leave out any 4f levels.", "By our own rule, a cell is partly crystallised if its cations' strongest Bragg peak is over half a perfect crystal's. Glassy ones have 0.15 to 0.4 of it, and some lie between.", "The hybrid's gaps of these glasses can miss those of real films by about 2 eV either way. Silica's is 9.9 eV against a measured 8.9 (Afanas'ev and Stesmans, 2000)."], "this_stack": {"electron_barrier_ev": 2.005, "hole_barrier_ev": 2.74, "r2scan_gap_at_one_k_point_ev": 0.93}, "mean_of_all_stacks": {"electron_barrier_ev": 1.924, "hole_barrier_ev": 2.821, "percent_with_a_gap": 100.0}, "partly_crystallised": false, "strongest_bragg_peak_of_the_cations": 0.315, "mean_atom_of_the_channel_faces": {"bonds_to_insulator_anions": 2.062, "bonds_to_insulator_cations": 0.0, "bonds_along_the_face": 0.0, "share_with_under_four_bonds": 0.0}, "largest_force_left_ev_angstrom": 0.047, "quench_ps": 13.8, "structure_from_learned_potential": {"lattice_angstrom": [[11.106, 0.0, 0.0], [0.0, 11.106, 0.0], [0.0, 0.0, 31.102]], "sites_fractional": [["Si", 0.9759, 0.9612, 0.4534], ["Ge", 0.2591, 0.2559, 0.4383], ["Si", 0.0373, 0.495, 0.4479], ["Ge", 0.2305, 0.7219, 0.4413], ["Si", 0.5315, 0.006, 0.4408], ["Ge", 0.745, 0.2225, 0.4488], ["Si", 0.4834, 0.4212, 0.4742], ["Ge", 0.7511, 0.7674, 0.4431], ["Si", 0.1279, 0.376, 0.3955], ["Ge", 0.3889, 0.1192, 0.3994], ["Si", 0.1104, 0.8675, 0.4029], ["Ge", 0.3999, 0.6081, 0.4065], ["Si", 0.6115, 0.3724, 0.4106], ["Ge", 0.8917, 0.1161, 0.4048], ["Si", 0.6269, 0.8751, 0.3939], ["Ge", 0.881, 0.6123, 0.4082], ["Si", 0.002, 0.2467, 0.357], ["Ge", 0.2434, 0.9963, 0.3588], ["Si", 0.9956, 0.7417, 0.3582], ["Ge", 0.2563, 0.5092, 0.3567], ["Si", 0.5066, 0.2531, 0.3577], ["Ge", 0.7557, 0.0066, 0.3559], ["Si", 0.4977, 0.7458, 0.3565], ["Ge", 0.7415, 0.4961, 0.3622], ["Si", 0.1223, 0.125, 0.3124], ["Ge", 0.3778, 0.375, 0.3124], ["Si", 0.1223, 0.625, 0.3124], ["Ge", 0.3778, 0.875, 0.3124], ["Si", 0.6223, 0.125, 0.3124], ["Ge", 0.8778, 0.375, 0.3124], ["Si", 0.6223, 0.625, 0.3124], ["Ge", 0.8778, 0.875, 0.3124], ["Si", 0.0027, 0.0, 0.2678], ["Ge", 0.2472, 0.25, 0.2678], ["Si", 0.0027, 0.5, 0.2678], ["Ge", 0.2472, 0.75, 0.2678], ["Si", 0.5027, 0.0, 0.2678], ["Ge", 0.7472, 0.25, 0.2678], ["Si", 0.5027, 0.5, 0.2678], ["Ge", 0.7472, 0.75, 0.2678], ["Si", 0.1223, 0.375, 0.2232], ["Ge", 0.3778, 0.125, 0.2232], ["Si", 0.1223, 0.875, 0.2232], ["Ge", 0.3778, 0.625, 0.2232], ["Si", 0.6223, 0.375, 0.2232], ["Ge", 0.8778, 0.125, 0.2232], ["Si", 0.6223, 0.875, 0.2232], ["Ge", 0.8778, 0.625, 0.2232], ["Si", 0.0027, 0.25, 0.1785], ["Ge", 0.2472, 0.0, 0.1785], ["Si", 0.0027, 0.75, 0.1785], ["Ge", 0.2472, 0.5, 0.1785], ["Si", 0.5027, 0.25, 0.1785], ["Ge", 0.7472, 0.0, 0.1785], ["Si", 0.5027, 0.75, 0.1785], ["Ge", 0.7472, 0.5, 0.1785], ["Si", 0.1223, 0.125, 0.1339], ["Ge", 0.3778, 0.375, 0.1339], ["Si", 0.1223, 0.625, 0.1339], ["Ge", 0.3778, 0.875, 0.1339], ["Si", 0.6223, 0.125, 0.1339], ["Ge", 0.8778, 0.375, 0.1339], ["Si", 0.6223, 0.625, 0.1339], ["Ge", 0.8778, 0.875, 0.1339], ["Si", 0.0103, 0.9961, 0.0887], ["Ge", 0.2497, 0.2493, 0.0872], ["Si", 0.0043, 0.5056, 0.0899], ["Ge", 0.2479, 0.7462, 0.0895], ["Si", 0.5009, 0.0115, 0.0874], ["Ge", 0.7531, 0.2419, 0.0878], ["Si", 0.5104, 0.4978, 0.0896], ["Ge", 0.7453, 0.7529, 0.0879], ["Si", 0.1344, 0.3931, 0.046], ["Ge", 0.3839, 0.1372, 0.0378], ["Si", 0.1232, 0.8661, 0.0429], ["Ge", 0.3999, 0.64, 0.0483], ["Si", 0.6247, 0.3664, 0.0441], ["Ge", 0.9024, 0.1306, 0.0432], ["Si", 0.6315, 0.8961, 0.0441], ["Ge", 0.8846, 0.6314, 0.0447], ["Si", 0.0072, 0.2833, 0.0024], ["Ge", 0.2733, 0.9721, 0.0013], ["Si", 0.978, 0.7688, 0.9948], ["Ge", 0.2829, 0.5103, 0.0031], ["Si", 0.4877, 0.2896, 0.9913], ["Ge", 0.7859, 0.9966, 0.9973], ["Si", 0.5015, 0.7841, 0.002], ["Ge", 0.7766, 0.4758, 0.0048], ["Dy", 0.3589, 0.2082, 0.5916], ["O", 0.238, 0.1897, 0.7417], ["O", 0.46, 0.9299, 0.4772], ["Dy", 0.8962, 0.4232, 0.9101], ["O", 0.8044, 0.5098, 0.7821], ["O", 0.2272, 0.941, 0.5637], ["O", 0.3734, 0.7097, 0.884], ["O", 0.5683, 0.3444, 0.5065], ["O", 0.8589, 0.5808, 0.8725], ["Dy", 0.2488, 0.886, 0.6312], ["O", 0.575, 0.7211, 0.9631], ["O", 0.4081, 0.8304, 0.6872], ["Dy", 0.1696, 0.698, 0.904], ["Dy", 0.669, 0.5206, 0.8331], ["Dy", 0.9611, 0.3103, 0.6415], ["Dy", 0.0761, 0.6047, 0.6328], ["O", 0.4206, 0.0339, 0.8792], ["O", 0.982, 0.0027, 0.7798], ["O", 0.7231, 0.5723, 0.5679], ["Dy", 0.1468, 0.381, 0.7306], ["Dy", 0.5104, 0.8731, 0.7527], ["O", 0.5406, 0.2496, 0.9463], ["Dy", 0.6218, 0.1476, 0.5375], ["O", 0.2735, 0.5895, 0.954], ["O", 0.1958, 0.9911, 0.9543], ["O", 0.3776, 0.2402, 0.8083], ["Si", 0.7651, 0.0311, 0.8962], ["O", 0.7129, 0.893, 0.8953], ["O", 0.3423, 0.3669, 0.4716], ["O", 0.7455, 0.5196, 0.9508], ["O", 0.5152, 0.779, 0.5697], ["O", 0.9561, 0.1659, 0.5894], ["O", 0.2059, 0.048, 0.6651], ["Dy", 0.3601, 0.4684, 0.6549], ["O", 0.6162, 0.6604, 0.8808], ["O", 0.0355, 0.9902, 0.5003], ["O", 0.4196, 0.2698, 0.6634], ["Si", 0.1422, 0.2841, 0.9141], ["O", 0.8557, 0.8814, 0.4618], ["Dy", 0.092, 0.7964, 0.5442], ["O", 0.6278, 0.1015, 0.4628], ["O", 0.0799, 0.1871, 0.8818], ["O", 0.2013, 0.065, 0.8128], ["O", 0.3931, 0.8681, 0.9832], ["O", 0.5208, 0.5374, 0.7891], ["O", 0.9221, 0.6493, 0.6755], ["O", 0.8954, 0.3682, 0.9836], ["Dy", 0.7524, 0.0664, 0.7188], ["O", 0.0887, 0.2419, 0.9622], ["Dy", 0.5562, 0.4603, 0.5675], ["Dy", 0.993, 0.559, 0.8058], ["O", 0.8342, 0.299, 0.8607], ["Dy", 0.7209, 0.7845, 0.5579], ["O", 0.9059, 0.7351, 0.5391], ["O", 0.9155, 0.9744, 0.6851], ["O", 0.1363, 0.4124, 0.6601], ["O", 0.1124, 0.5925, 0.5589], ["O", 0.6383, 0.2754, 0.7296], ["Dy", 0.9282, 0.7951, 0.7189], ["O", 0.8062, 0.2244, 0.5021], ["O", 0.3988, 0.035, 0.7629], ["O", 0.3396, 0.4634, 0.7272], ["Dy", 0.8588, 0.0161, 0.6172], ["Dy", 0.7642, 0.704, 0.9217], ["O", 0.4062, 0.4125, 0.9827], ["O", 0.0099, 0.4187, 0.4924], ["Dy", 0.8289, 0.3529, 0.7435], ["O", 0.1492, 0.8674, 0.8702], ["O", 0.4522, 0.5405, 0.5055], ["Dy", 0.2877, 0.0137, 0.5054], ["Dy", 0.2274, 0.0391, 0.8892], ["Dy", 0.5496, 0.8831, 0.6366], ["Dy", 0.6287, 0.2962, 0.6576], ["O", 0.659, 0.7397, 0.4888], ["O", 0.0135, 0.3526, 0.7872], ["O", 0.1773, 0.1667, 0.4751], ["O", 0.8627, 0.8571, 0.9807], ["O", 0.6032, 0.8698, 0.8143], ["O", 0.6168, 0.3167, 0.8268], ["Si", 0.3054, 0.1313, 0.7845], ["Dy", 0.4632, 0.7436, 0.5063], ["O", 0.3624, 0.4245, 0.5843], ["O", 0.7531, 0.881, 0.7453], ["O", 0.1607, 0.6206, 0.8404], ["O", 0.0768, 0.8027, 0.6132], ["O", 0.7767, 0.0716, 0.9462], ["Si", 0.7278, 0.2262, 0.8358], ["Dy", 0.0185, 0.1996, 0.5237], ["O", 0.6708, 0.1261, 0.8702], ["O", 0.9273, 0.481, 0.6057], ["O", 0.1117, 0.5733, 0.7478], ["O", 0.26, 0.7885, 0.4941], ["Dy", 0.9916, 0.1694, 0.8207], ["O", 0.5774, 0.0038, 0.6985], ["Dy", 0.3566, 0.5996, 0.8254], ["O", 0.1354, 0.598, 0.4639], ["Dy", 0.1312, 0.8571, 0.8016], ["O", 0.7088, 0.9877, 0.5714], ["O", 0.9839, 0.2396, 0.7089], ["O", 0.2625, 0.6458, 0.6533], ["Dy", 0.4866, 0.3623, 0.7635], ["O", 0.7232, 0.7833, 0.6301], ["O", 0.7893, 0.1725, 0.7918], ["Dy", 0.7646, 0.5792, 0.6409], ["Dy", 0.3876, 0.0917, 0.6906], ["O", 0.0897, 0.4179, 0.9062], ["O", 0.8772, 0.0294, 0.8632], ["O", 0.9502, 0.7588, 0.7943], ["Dy", 0.8101, 0.8921, 0.8113], ["O", 0.3429, 0.7619, 0.7821], ["O", 0.8002, 0.3999, 0.6749], ["O", 0.7652, 0.1486, 0.6538], ["O", 0.2825, 0.25, 0.9102], ["Dy", 0.2597, 0.6924, 0.7218], ["Dy", 0.4669, 0.5717, 0.9248], ["Dy", 0.9102, 0.5437, 0.5418], ["O", 0.4503, 0.455, 0.8721], ["Dy", 0.5154, 0.8601, 0.8744], ["O", 0.4227, 0.1263, 0.534], ["Dy", 0.2309, 0.4511, 0.5334], ["Dy", 0.0751, 0.0579, 0.7155], ["O", 0.1275, 0.8455, 0.7263], ["Dy", 0.4625, 0.2425, 0.8797], ["O", 0.568, 0.4895, 0.6409], ["O", 0.0066, 0.7011, 0.9501], ["O", 0.1773, 0.2776, 0.5559], ["O", 0.5746, 0.2691, 0.5892], ["O", 0.4188, 0.0265, 0.6238]]}, "structure_after_r2scan": {"lattice_angstrom": [[11.106, 0.0, 0.0], [0.0, 11.106, 0.0], [0.0, 0.0, 31.102]], "sites_fractional": [["Si", 0.972, 0.9569, 0.4522], ["Ge", 0.2551, 0.2487, 0.4387], ["Si", 0.034, 0.4904, 0.4475], ["Ge", 0.2285, 0.7151, 0.4413], ["Si", 0.5256, 0.0003, 0.4401], ["Ge", 0.7388, 0.2151, 0.4497], ["Si", 0.4784, 0.4107, 0.4747], ["Ge", 0.748, 0.7643, 0.4432], ["Si", 0.1269, 0.3711, 0.3958], ["Ge", 0.3858, 0.1167, 0.3992], ["Si", 0.1089, 0.8612, 0.4034], ["Ge", 0.3997, 0.6075, 0.406], ["Si", 0.608, 0.3656, 0.4119], ["Ge", 0.8889, 0.1149, 0.405], ["Si", 0.6248, 0.8704, 0.3937], ["Ge", 0.8776, 0.6097, 0.409], ["Si", 0.9996, 0.245, 0.3566], ["Ge", 0.2409, 0.993, 0.3588], ["Si", 0.9928, 0.7393, 0.3579], ["Ge", 0.2544, 0.507, 0.3568], ["Si", 0.5042, 0.2505, 0.3574], ["Ge", 0.7532, 0.0036, 0.3559], ["Si", 0.4944, 0.7443, 0.3557], ["Ge", 0.7385, 0.4926, 0.3625], ["Si", 0.1223, 0.125, 0.3124], ["Ge", 0.3778, 0.375, 0.3124], ["Si", 0.1223, 0.625, 0.3124], ["Ge", 0.3778, 0.875, 0.3124], ["Si", 0.6223, 0.125, 0.3124], ["Ge", 0.8778, 0.375, 0.3124], ["Si", 0.6223, 0.625, 0.3124], ["Ge", 0.8778, 0.875, 0.3124], ["Si", 0.0027, 0.0, 0.2678], ["Ge", 0.2472, 0.25, 0.2678], ["Si", 0.0027, 0.5, 0.2678], ["Ge", 0.2472, 0.75, 0.2678], ["Si", 0.5027, 0.0, 0.2678], ["Ge", 0.7472, 0.25, 0.2678], ["Si", 0.5027, 0.5, 0.2678], ["Ge", 0.7472, 0.75, 0.2678], ["Si", 0.1223, 0.375, 0.2232], ["Ge", 0.3778, 0.125, 0.2232], ["Si", 0.1223, 0.875, 0.2232], ["Ge", 0.3778, 0.625, 0.2232], ["Si", 0.6223, 0.375, 0.2232], ["Ge", 0.8778, 0.125, 0.2232], ["Si", 0.6223, 0.875, 0.2232], ["Ge", 0.8778, 0.625, 0.2232], ["Si", 0.0027, 0.25, 0.1785], ["Ge", 0.2472, 0.0, 0.1785], ["Si", 0.0027, 0.75, 0.1785], ["Ge", 0.2472, 0.5, 0.1785], ["Si", 0.5027, 0.25, 0.1785], ["Ge", 0.7472, 0.0, 0.1785], ["Si", 0.5027, 0.75, 0.1785], ["Ge", 0.7472, 0.5, 0.1785], ["Si", 0.1223, 0.125, 0.1339], ["Ge", 0.3778, 0.375, 0.1339], ["Si", 0.1223, 0.625, 0.1339], ["Ge", 0.3778, 0.875, 0.1339], ["Si", 0.6223, 0.125, 0.1339], ["Ge", 0.8778, 0.375, 0.1339], ["Si", 0.6223, 0.625, 0.1339], ["Ge", 0.8778, 0.875, 0.1339], ["Si", 0.008, 0.9968, 0.0885], ["Ge", 0.249, 0.2491, 0.0876], ["Si", 0.0029, 0.5055, 0.0899], ["Ge", 0.2457, 0.7474, 0.0895], ["Si", 0.4997, 0.0116, 0.0874], ["Ge", 0.7514, 0.2431, 0.0879], ["Si", 0.5074, 0.499, 0.0896], ["Ge", 0.7442, 0.7535, 0.0885], ["Si", 0.1304, 0.3896, 0.0459], ["Ge", 0.3794, 0.1351, 0.0373], ["Si", 0.1183, 0.8647, 0.0424], ["Ge", 0.3947, 0.6387, 0.0475], ["Si", 0.6194, 0.3655, 0.044], ["Ge", 0.8971, 0.1293, 0.0423], ["Si", 0.6266, 0.8917, 0.0442], ["Ge", 0.8795, 0.6299, 0.0448], ["Si", 0.9996, 0.2842, 0.0019], ["Ge", 0.2672, 0.971, 0.0014], ["Si", 0.9706, 0.766, 0.9948], ["Ge", 0.2771, 0.5072, 0.003], ["Si", 0.482, 0.2875, 0.9916], ["Ge", 0.7794, 0.9916, 0.9981], ["Si", 0.4951, 0.7833, 0.0011], ["Ge", 0.7679, 0.4766, 0.0054], ["Dy", 0.3487, 0.2026, 0.5903], ["O", 0.2221, 0.181, 0.7414], ["O", 0.4513, 0.9231, 0.4755], ["Dy", 0.8816, 0.4155, 0.9103], ["O", 0.7872, 0.5011, 0.7832], ["O", 0.2148, 0.9329, 0.563], ["O", 0.361, 0.7044, 0.8834], ["O", 0.5616, 0.3328, 0.5073], ["O", 0.8457, 0.5724, 0.8732], ["Dy", 0.2376, 0.8768, 0.6303], ["O", 0.5654, 0.7209, 0.9611], ["O", 0.3929, 0.8306, 0.6851], ["Dy", 0.1575, 0.6919, 0.9036], ["Dy", 0.6497, 0.5105, 0.8341], ["Dy", 0.9416, 0.3019, 0.6425], ["Dy", 0.0599, 0.5964, 0.6331], ["O", 0.4057, 0.0311, 0.8789], ["O", 0.9612, 0.9921, 0.7806], ["O", 0.7104, 0.5661, 0.5683], ["Dy", 0.1301, 0.3728, 0.7309], ["Dy", 0.498, 0.8686, 0.7514], ["O", 0.5307, 0.2463, 0.9459], ["Dy", 0.6108, 0.1391, 0.5378], ["O", 0.2638, 0.5831, 0.9532], ["O", 0.1909, 0.9958, 0.9544], ["O", 0.3583, 0.2322, 0.8087], ["Si", 0.7528, 0.0256, 0.8967], ["O", 0.7004, 0.888, 0.8944], ["O", 0.336, 0.3607, 0.4723], ["O", 0.7342, 0.5166, 0.951], ["O", 0.5045, 0.7738, 0.5686], ["O", 0.9455, 0.1599, 0.5892], ["O", 0.1888, 0.0312, 0.6669], ["Dy", 0.3449, 0.4603, 0.655], ["O", 0.6042, 0.6558, 0.8801], ["O", 0.0296, 0.9853, 0.4997], ["O", 0.4025, 0.2618, 0.6624], ["Si", 0.1297, 0.286, 0.9113], ["O", 0.8503, 0.8802, 0.4613], ["Dy", 0.0825, 0.7858, 0.5437], ["O", 0.6229, 0.093, 0.4632], ["O", 0.0695, 0.1856, 0.8798], ["O", 0.1853, 0.0519, 0.8111], ["O", 0.387, 0.868, 0.9827], ["O", 0.5061, 0.5277, 0.7884], ["O", 0.907, 0.6444, 0.6754], ["O", 0.887, 0.3703, 0.9847], ["Dy", 0.7379, 0.0632, 0.7186], ["O", 0.0729, 0.2482, 0.9593], ["Dy", 0.5439, 0.4522, 0.5676], ["Dy", 0.9749, 0.5501, 0.8066], ["O", 0.8172, 0.2937, 0.8601], ["Dy", 0.7106, 0.7759, 0.559], ["O", 0.895, 0.7255, 0.5386], ["O", 0.8987, 0.9674, 0.6857], ["O", 0.1169, 0.4045, 0.6609], ["O", 0.0978, 0.5825, 0.5593], ["O", 0.6221, 0.267, 0.7298], ["Dy", 0.9076, 0.7887, 0.7199], ["O", 0.7995, 0.2152, 0.5029], ["O", 0.3871, 0.0301, 0.7621], ["O", 0.322, 0.4517, 0.7275], ["Dy", 0.8479, 0.0128, 0.6176], ["Dy", 0.7531, 0.6986, 0.9209], ["O", 0.4002, 0.4101, 0.9825], ["O", 0.0037, 0.414, 0.4919], ["Dy", 0.8118, 0.3453, 0.7443], ["O", 0.1341, 0.8637, 0.8722], ["O", 0.4515, 0.5325, 0.5048], ["Dy", 0.279, 0.0033, 0.5048], ["Dy", 0.2125, 0.0364, 0.8886], ["Dy", 0.5371, 0.8814, 0.6347], ["Dy", 0.612, 0.2886, 0.6581], ["O", 0.6536, 0.7386, 0.4886], ["O", 0.9951, 0.346, 0.7873], ["O", 0.173, 0.1594, 0.4752], ["O", 0.8559, 0.8537, 0.9802], ["O", 0.5845, 0.8646, 0.8144], ["O", 0.5992, 0.3064, 0.826], ["Si", 0.2898, 0.1222, 0.7841], ["Dy", 0.4578, 0.7362, 0.5049], ["O", 0.3497, 0.4193, 0.5838], ["O", 0.7321, 0.8779, 0.7455], ["O", 0.1457, 0.6306, 0.8373], ["O", 0.0657, 0.7927, 0.6122], ["O", 0.7649, 0.0653, 0.9466], ["Si", 0.7116, 0.2183, 0.8359], ["Dy", 0.0101, 0.1895, 0.5234], ["O", 0.6568, 0.1189, 0.8709], ["O", 0.9104, 0.4738, 0.6064], ["O", 0.094, 0.5647, 0.7483], ["O", 0.2548, 0.7799, 0.4944], ["Dy", 0.9747, 0.1622, 0.8203], ["O", 0.5647, 0.003, 0.6958], ["Dy", 0.3448, 0.5979, 0.8245], ["O", 0.136, 0.5893, 0.4639], ["Dy", 0.1099, 0.842, 0.8038], ["O", 0.6932, 0.9798, 0.5748], ["O", 0.9666, 0.2297, 0.71], ["O", 0.2467, 0.6375, 0.6544], ["Dy", 0.4689, 0.3519, 0.7641], ["O", 0.7054, 0.7717, 0.6307], ["O", 0.7725, 0.1635, 0.7919], ["Dy", 0.7497, 0.571, 0.6409], ["Dy", 0.3701, 0.0826, 0.6896], ["O", 0.0753, 0.4186, 0.9014], ["O", 0.8649, 0.0261, 0.8637], ["O", 0.9269, 0.7505, 0.795], ["Dy", 0.7916, 0.8887, 0.8116], ["O", 0.3345, 0.7537, 0.7801], ["O", 0.7834, 0.394, 0.6762], ["O", 0.7591, 0.1496, 0.6534], ["O", 0.2702, 0.2532, 0.9087], ["Dy", 0.2391, 0.6857, 0.7224], ["Dy", 0.4566, 0.5688, 0.9248], ["Dy", 0.8985, 0.5346, 0.5417], ["O", 0.4463, 0.4522, 0.8714], ["Dy", 0.5019, 0.8571, 0.8751], ["O", 0.4144, 0.1168, 0.5332], ["Dy", 0.2189, 0.4439, 0.5325], ["Dy", 0.0593, 0.0474, 0.7175], ["O", 0.106, 0.8348, 0.7285], ["Dy", 0.4496, 0.2363, 0.8799], ["O", 0.5525, 0.4793, 0.641], ["O", 0.9994, 0.6979, 0.9502], ["O", 0.1678, 0.2705, 0.5551], ["O", 0.5603, 0.2607, 0.5893], ["O", 0.4007, 0.0228, 0.6224]]}, "definitions": "The barrier for holes is the channel's valence edge less the insulator's, and that for electrons is the insulator's conduction edge less the channel's. By our own rule, the glass's valence edge passes over one filled level for every 20 anions, which in oxides usually puts it 0.2 to 0.7 eV under the highest, and with nitrogen can put it further. Its conduction edge passes over up to as many empty levels that are spread over fewer than ten atoms.", "run_times": ["r²SCAN and HSE06 on the channel's crystal in our DFT code (8 atoms): 40 s on 16 vCPUs (AMD EPYC).", "melt, quench and vibrations of the glass with PET-MAD, 6 runs (102 atoms): 1,871 to 2,344 s each on 4 vCPUs (AMD EPYC, Intel Xeon).", "r²SCAN relaxation of the glass in our DFT code, 6 runs (102 atoms): 235 to 372 s each on 16 vCPUs (AMD EPYC, Intel Xeon).", "levels of the glass in our DFT code, once with HSE06 and twice with dielectric-dependent PBE0, 6 runs (102 atoms): 291 to 630 s each on 16 vCPUs (AMD EPYC, Intel Xeon).", "melt and quench of the insulator on the channel with PET-MAD, 10 runs (216 atoms): 834 to 1,366 s each on 16 vCPUs (AMD EPYC).", "r²SCAN relaxation of the stack in our DFT code, 10 runs (216 atoms): 158 to 418 s each on 16 vCPUs (AMD EPYC, Intel Xeon)."]}